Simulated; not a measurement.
{"formula": "Ba2P2Se6", "space_group": "R-3", "property": "Bader charges", "method": {"name": "r²SCAN+rVV10, with Bader's analysis of the density", "program": "our DFT code", "known_error": "In our tests on over 100 crystals, our DFT code's and VASP's mean charges of an element differed by 0.01 e in the median, and by about 0.3 e at most, in perchlorates, where our DFT code's match a calculation with all the electrons."}, "notes": ["A Bader charge is not an oxidation state: in a salt it's usually smaller, and in an alloy it also counts how the atoms share the space.", "Our own script averages the atoms' charges, and gives any maximum of the density on a bond between two like atoms of a non-metal or metalloid to those atoms.", "The remaining notes are on the crystal's structure and ground state.", "The gap in r²SCAN+rVV10 is typically 20 to 30% too narrow, by our tests."], "structure": {"cell": {"a": 7.075, "c": 19.526}, "sites": [["Ba", "6c", 0, 0, 0.243], ["P", "6c", 0, 0, 0.4436], ["Se", "18f", 0.0066, 0.4781, 0.7471]], "relaxed_in": "r²SCAN+rVV10", "starting_structure": "a guess, made by putting other elements into another crystal's structure, and relaxing or resizing it with learned potentials"}, "values": {"mean_charges_e": {"Ba": 1.53, "P": 0.42, "Se": -0.65}, "mean_basin_volumes_Å3": {"Ba": 29.0, "P": 14.1, "Se": 32.7}}, "ground_state": {"method": "r²SCAN+rVV10", "program": "our DFT code", "energy_above_hull_meV_per_atom": 50, "magnetic_order": "none"}, "notes_on_the_results": {"notes": ["The remaining notes are on the crystal's structure and ground state.", "The crystal lies 50 meV per atom above another structure of this formula, a measured one (COD 1536191) in space group P2_1/c."]}, "run_times": {"this_property": ["Our DFT code, r²SCAN+rVV10 single point with Bader charges (10 atoms, 162 k-points): 36 s on 4 vCPUs (Intel Xeon)."]}}